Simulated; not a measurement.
{"subject": "Diffusion of one W adatom at an A step (with a square microfacet) of Ag(111)", "series": ["Adatoms at an A step (with a square microfacet) of Ag(111), in which the adatom changes", "W adatoms at an A step (with a square microfacet) of metals' close-packed faces, in which the substrate's metal changes"], "substrate": "The cell has Ag₈₀ and one adatom, in 11.53 × 11.89 Å at 90°, and is 24.9 Å high. It was cut from the fcc crystal (a = 4.077 Å in r²SCAN+rVV10), with close-packed rows along x, and its lowest 40 atoms are held. The slab is the vicinal (3 2 2) face, whose straight steps have no kinks and lie only four or five rows apart. The clean slab was relaxed in each semilocal method, also from one random shake, which found nothing lower by over 0.02 eV. No other reconstruction was tried, whatever the real face does.", "method": {"r²SCAN+rVV10": "Plane-wave PAW in the DFT code, with a cutoff of 450 eV (the middle of a smooth one), 3 × 3 k-points centred on Γ, Gaussian smearing of 0.15 eV extrapolated to zero, and a dipole correction. Spin is collinear, with a free moment. Each site and saddle is converged to 0.03 eV/Å on DFT's own forces, and each saddle's DFT curvature along its path is negative or nearly zero, unless a doubt says otherwise. Forces had an SCF tolerance of 1e-6 eV an atom, which is looser than the default. Each energy had the default, and the program's search for lower electronic states.", "PBEsol": "Converged in the same way at its own lattice constant (-0.6%), with a cutoff of 420 eV. Its points began at r²SCAN+rVV10's, and it had no search of its own for other sites or paths.", "RPBE": "Converged in the same way at its own lattice constant (+3.3%), with a cutoff of 420 eV. Its points began at r²SCAN+rVV10's, and it had no search of its own for other sites or paths.", "search": "The learned potential PET-MAD-S v1.6.0 and then PET-OMat-S v1.0.0, corrected to this case's 47 r²SCAN+rVV10 points, proposed the structures. From 19 unlike places it found 6 sites and traced 4 paths between sites, and 1 exchange with one surface atom, of which DFT followed the lowest if it came within about 0.6 eV of the hops. Every energy here is DFT's, but which sites a saddle joins, and the stability of each point in other directions, rest on that corrected potential.", "left_out": "The energies have no zero-point or thermal part, and no spin–orbit coupling. The cell is neutral, and the surface has no defects but those named."}, "known_errors": ["Against 5 measured barriers along steps, r²SCAN+rVV10's median error is 35% (0.27 eV), and against 10 measured Ehrlich–Schwoebel barriers it is 0.15 eV (120% of their mean size), with 0.68 eV the worst. PBEsol's are 39% and 136%, and RPBE's 30% and 98%. Always guessing the median measured value would err by 18% and 0.05 eV (44%), so both miss our marks. It was noticed afterwards that one measured descent probably counts from a trap at the step's brink. Counted so, r²SCAN+rVV10's median error falls to 0.10 eV (85%), which still misses. Real steps have kinks, at which descent can be easier. On flat faces, mostly of metals, r²SCAN+rVV10's barriers have a median error of 26% against 87 measurements, which misses our mark of 20%.", "Against 26 measured adsorption energies of metal atoms, nearly all on metals, r²SCAN+rVV10's median error is 26% (0.53 eV; always guessing the measured median gives 15%), and it binds too strongly in 21. That misses our mark of 10%.", "A harder search from other starts, begun on another potential, was made for 7 random cases of this sort (1 slower one had not ended, and may do worse). It changed none of 27 barriers by over 0.03 eV, and 1 more had a value in only one of the searches. Rearranged structures are only met by chance, and it met one over 0.1 eV below the usual search's lowest in none of those cases.", "In 4 random cases at steps, one more layer with a finer k-mesh and more vacuum changed barriers by a mean of 0.02 eV (4% of their mean size) and at most 0.05 eV, and adsorption energies by a mean of 0.01 eV (1% or less of their mean size) and at most 0.01 eV. It changed one case's Ehrlich–Schwoebel barriers by more, from +0.09 to -0.06 eV by a hop, and from -0.07 to -0.16 by exchange. Wider terraces weren't tried. "], "meanings": "An adsorption energy is from the clean slab and the free atom, and is negative where the atom binds. The terrace's hop runs along the step, between the first and second rows behind the edge's own. A barrier for descending counts from the lowest site at the brink, or from the terrace's if the brink has none. An Ehrlich–Schwoebel barrier is the descent's saddle less that of the terrace's hop. In an exchange the adatom takes the place of an atom of the edge, and pushes it out to the step's foot. Exchange on the terrace and along the foot isn't covered, though on some (100) faces it is the terrace's easier move.", "doubts": ["Some of these results are doubtful; see the notes after them."], "energies_eV": {"barrier for hopping on the terrace": {"r²SCAN+rVV10": 0.054, "PBEsol": 0.053, "RPBE": 0.041}, "barrier for hopping along the step's foot": {"r²SCAN+rVV10": 0.377, "PBEsol": 0.493, "RPBE": 0.377}, "barrier for descending by a hop": {"r²SCAN+rVV10": 0.532, "PBEsol": 0.658, "RPBE": 0.445}, "Ehrlich–Schwoebel barrier, by a hop": {"r²SCAN+rVV10": 0.493, "PBEsol": 0.606, "RPBE": 0.389}, "barrier for descending by exchange": {"r²SCAN+rVV10": 0.089, "PBEsol": 0.032, "RPBE": 0.022}, "Ehrlich–Schwoebel barrier, by exchange": {"r²SCAN+rVV10": 0.051, "PBEsol": -0.02, "RPBE": -0.034}, "energy at the step's foot, from the terrace": {"r²SCAN+rVV10": -0.9, "PBEsol": -1.054, "RPBE": -0.746}, "adsorption energy at the step's foot": {"r²SCAN+rVV10": -3.277, "PBEsol": -3.836, "RPBE": -2.638}, "adsorption energy in the rearranged structure": {"r²SCAN+rVV10": -3.819}}, "agreement_between_methods": ["The barrier for hopping along the step's foot spans 0.116 eV among these 3 methods, or 28% of their mean size.", "They disagree on the sign of the Ehrlich–Schwoebel barrier, by exchange.", "The adsorption energy at the step's foot spans 1.198 eV among these 3 methods, or 37% of their mean size.", "Of descent by a hop and descent by exchange, descent by exchange is lower in r²SCAN+rVV10, PBEsol and RPBE."], "rates_per_second": {"about": "At 25, 100, 250 and 400 °C, for crossing one copy of that saddle from the site that its barrier counts from, by transition-state theory with no tunnelling or recrossing. Every method takes r²SCAN+rVV10's prefactors, which treat the adatom alone, on a held slab, as a quantum harmonic oscillator. The prefactors haven't been checked against measurements, and an error of 0.1 eV in a barrier changes a rate 49-fold at 25 °C and 5.6-fold at 400 °C.", "hopping on the terrace": {"prefactor": "1.1e12, 1.1e12, 1.1e12, 1.1e12 (from vibrations of 1.2, 1.6 and 2.9 THz at the site, and 1.8 and 2.9 THz across the saddle)", "note": "The barrier is under 3 kT from 25 °C in r²SCAN+rVV10, PBEsol and RPBE. The motion is then no longer by separate hops, and the rate is only a scale.", "r²SCAN+rVV10": "1.3e11, 2.0e11, 3.2e11, 4.2e11", "PBEsol": "1.3e11, 2.0e11, 3.3e11, 4.2e11", "RPBE": "2.1e11, 2.9e11, 4.2e11, 5.2e11", "fastest_over_slowest": "1.7, 1.5, 1.3, 1.3"}, "hopping along the step's foot": {"prefactor": "2.3e12, 2.3e12, 2.3e12, 2.3e12 (from vibrations of 2.0, 2.5 and 2.8 THz at the site, and 2.1 and 2.9 THz across the saddle)", "r²SCAN+rVV10": "9.6e5, 1.8e7, 5.3e8, 3.4e9", "PBEsol": "1.1e4, 5.0e5, 4.0e7, 4.6e8", "RPBE": "9.6e5, 1.8e7, 5.3e8, 3.4e9", "fastest_over_slowest": "91, 37, 13, 7.4"}, "descending by a hop": {"prefactor": "1.3e12, 1.3e12, 1.3e12, 1.3e12 (from vibrations of 1.4, 1.5 and 2.9 THz at the site, and 1.7 and 2.7 THz across the saddle)", "r²SCAN+rVV10": "1.3e3, 8.4e4, 9.6e6, 1.3e8", "PBEsol": "9.7e0, 1.7e3, 5.9e5, 1.5e7", "RPBE": "3.9e4, 1.3e6, 6.6e7, 6.0e8", "fastest_over_slowest": "4.0e3, 7.5e2, 1.1e2, 39"}, "descending by exchange": {"prefactor": "1.1e12, 1.1e12, 1.1e12, 1.1e12 (assumed to be that for hopping on the terrace, so these rates may be tenfold off or more)", "note": "The barrier is under 3 kT from 25 °C in PBEsol and RPBE, and from 100 °C in r²SCAN+rVV10. The motion is then no longer by separate hops, and the rate is only a scale.", "r²SCAN+rVV10": "3.3e10, 6.6e10, 1.5e11, 2.3e11", "PBEsol": "3.0e11, 3.9e11, 5.2e11, 6.1e11", "RPBE": "4.5e11, 5.3e11, 6.5e11, 7.2e11", "fastest_over_slowest": "14, 8, 4.4, 3.2"}}, "sites_and_saddles_in_r²SCAN+rVV10": {"terrace site": {"nearest_neighbours_A": "2 Ag at 2.72, 1 Ag at 2.80", "distance_beyond_the_edge's_row_A": -4.3, "height_over_the_edge's_row_A": 2.19, "most_displaced_atom_of_the_slab": "Ag, by 0.10 Å", "adatom's_Bader_charge_e": 0.25, "adatom's_Hirshfeld_moment_muB": 4.3, "cell's_moment_muB": 4.56, "change_in_the_work_function_eV": -0.24, "atoms_around_the_adatom_A": "W 0.00 0.00 0.00; Ag -1.51 0.18 -2.26; Ag 1.52 0.18 -2.25; Ag 0.00 -2.26 -1.66; Ag 0.00 2.57 -2.58; Ag -2.87 -2.23 -1.67; Ag 2.88 -2.23 -1.67"}, "saddle on the terrace": {"energy_over_the_terrace_site_eV": 0.054, "nearest_neighbours_A": "2 Ag at 2.70, 1 Ag at 2.91", "distance_beyond_the_edge's_row_A": -3.52, "height_over_the_edge's_row_A": 2.18, "most_displaced_atom_of_the_slab": "Ag, by 0.16 Å", "adatom's_Bader_charge_e": 0.24, "adatom's_Hirshfeld_moment_muB": 4.31, "cell's_moment_muB": 4.56, "change_in_the_work_function_eV": -0.24, "adatom's_rough_share_of_the_motion_along_the_path": 0.83, "atoms_around_the_adatom_A": "W 0.00 0.00 0.00; Ag -0.49 1.02 -2.45; Ag 1.07 -1.59 -1.91; Ag -1.84 -1.43 -1.75; Ag 2.37 0.92 -2.24; Ag -0.44 -3.89 -1.42; Ag -3.34 0.96 -2.32"}, "site at the brink": {"energy_over_the_terrace_site_eV": 0.016, "nearest_neighbours_A": "3 Ag at 2.75", "distance_beyond_the_edge's_row_A": -1.52, "height_over_the_edge's_row_A": 2.17, "most_displaced_atom_of_the_slab": "Ag, by 0.12 Å", "adatom's_Bader_charge_e": 0.24, "adatom's_Hirshfeld_moment_muB": 4.31, "cell's_moment_muB": 4.55, "change_in_the_work_function_eV": -0.24, "atoms_around_the_adatom_A": "W 0.00 0.00 0.00; Ag 1.48 0.52 -2.26; Ag -1.48 0.52 -2.26; Ag 0.00 -2.04 -1.84; Ag 2.86 -1.89 -1.79; Ag -2.86 -1.89 -1.79; Ag 0.00 2.90 -2.68"}, "saddle of the descent by a hop": {"energy_over_the_terrace_site_eV": 0.547, "nearest_neighbours_A": "2 Ag at 2.70", "distance_beyond_the_edge's_row_A": 1.1, "height_over_the_edge's_row_A": 1.96, "most_displaced_atom_of_the_slab": "Ag, by 0.06 Å", "adatom's_Bader_charge_e": 0.23, "adatom's_Hirshfeld_moment_muB": 4.65, "cell's_moment_muB": 4.83, "change_in_the_work_function_eV": -0.22, "adatom's_rough_share_of_the_motion_along_the_path": 0.97, "atoms_around_the_adatom_A": "W 0.00 0.00 0.00; Ag 1.50 0.68 -2.14; Ag -1.50 0.69 -2.14; Ag 0.00 3.09 -2.50; Ag -1.44 -1.52 -3.93; Ag 1.44 -1.52 -3.93"}, "saddle of the descent by exchange": {"energy_over_the_terrace_site_eV": 0.105, "nearest_neighbours_A": "1 Ag at 2.65, 1 Ag at 2.71, 1 Ag at 2.76, 1 Ag at 3.06", "distance_beyond_the_edge's_row_A": -0.93, "height_over_the_edge's_row_A": 1.69, "most_displaced_atom_of_the_slab": "Ag, by 1.03 Å, with its neighbours 1 Ag at 2.59, 1 W at 2.65, 1 Ag at 2.80, 1 Ag at 2.98 Å", "adatom's_Bader_charge_e": 0.31, "adatom's_Hirshfeld_moment_muB": 3.93, "cell's_moment_muB": 4.26, "change_in_the_work_function_eV": -0.1, "adatom's_rough_share_of_the_motion_along_the_path": 0.26, "atoms_around_the_adatom_A": "W 0.00 0.00 0.00; Ag 0.34 -2.24 -1.37; Ag -1.36 1.32 -1.94; Ag 1.56 1.27 -1.89; Ag -2.49 -1.16 -1.35; Ag 2.91 -1.13 -1.35; Ag -1.29 -1.02 -3.83"}, "site at the step's foot": {"energy_over_the_terrace_site_eV": -0.9, "nearest_neighbours_A": "2 Ag at 2.76, 1 Ag at 2.81, 2 Ag at 2.82", "distance_beyond_the_edge's_row_A": 2.47, "height_over_the_edge's_row_A": -0.07, "most_displaced_atom_of_the_slab": "Ag, by 0.11 Å", "adatom's_Bader_charge_e": 0.35, "adatom's_Hirshfeld_moment_muB": 3.8, "cell's_moment_muB": 4.12, "change_in_the_work_function_eV": -0.03, "atoms_around_the_adatom_A": "W 0.00 0.00 0.00; Ag 1.52 0.21 -2.30; Ag -1.52 0.21 -2.30; Ag 0.00 -2.21 -1.73; Ag -1.46 2.39 -0.36; Ag 1.46 2.39 -0.36; Ag 0.00 2.67 -2.80; Ag 2.88 -2.21 -1.74; Ag -2.88 -2.21 -1.74"}, "saddle along the step's foot": {"energy_over_the_terrace_site_eV": -0.523, "nearest_neighbours_A": "1 Ag at 2.67, 1 Ag at 2.83, 1 Ag at 2.86, 1 Ag at 2.87", "distance_beyond_the_edge's_row_A": 2.96, "height_over_the_edge's_row_A": -0.08, "most_displaced_atom_of_the_slab": "Ag, by 0.26 Å", "adatom's_Bader_charge_e": 0.3, "adatom's_Hirshfeld_moment_muB": 4.06, "cell's_moment_muB": 4.42, "change_in_the_work_function_eV": -0.07, "adatom's_rough_share_of_the_motion_along_the_path": 0.8, "atoms_around_the_adatom_A": "W 0.00 0.00 0.00; Ag -0.01 0.76 -2.56; Ag -0.01 2.79 -0.48; Ag 1.43 -1.72 -1.78; Ag -1.44 -1.72 -1.78; Ag 2.87 0.69 -2.27; Ag -2.88 0.69 -2.27; Ag 2.86 2.87 -0.47; Ag -2.87 2.87 -0.47"}, "rearranged structure": {"energy_over_the_terrace_site_eV": -1.442, "nearest_neighbours_A": "1 Ag at 2.80, 2 Ag at 2.83, 1 Ag at 2.84, 1 Ag at 2.85, 2 Ag at 2.87, 1 Ag at 2.88", "distance_beyond_the_edge's_row_A": 0.04, "height_over_the_edge's_row_A": 0.0, "most_displaced_atom_of_the_slab": "Ag, by 2.84 Å, with its neighbours 1 Ag at 2.75, 1 Ag at 2.76, 1 W at 2.80, 1 Ag at 2.82, 1 Ag at 2.84 Å", "adatom's_Bader_charge_e": 0.47, "adatom's_Hirshfeld_moment_muB": 3.19, "cell's_moment_muB": 3.64, "change_in_the_work_function_eV": 0.02, "atoms_around_the_adatom_A": "W 0.00 0.00 0.00; Ag 1.42 -2.38 0.44; Ag -1.45 0.28 -2.41; Ag 1.45 0.29 -2.41; Ag 1.43 2.43 -0.38; Ag -1.43 2.43 -0.38; Ag -2.87 0.03 0.01; Ag -0.06 -2.18 -1.87; Ag 2.88 0.01 0.06; Ag -0.01 2.75 -2.86; Ag -2.90 -2.18 -1.79; Ag 2.93 -2.18 -1.86"}}, "clean_surface": {"work_function_eV": {"r²SCAN+rVV10": 4.37, "PBEsol": 4.47, "RPBE": 4.13}}, "free_atom": {"moment_muB": {"r²SCAN+rVV10": 6.0, "PBEsol": 6.0, "RPBE": 6.0}, "note": "Each is that method's lowest state, while the real atom has 4 unpaired electrons (by ASE's table)."}, "notes_on_the_results": {"doubts": ["The search met a structure in which the atom has gone beneath the surface, or displaced or reacted with its atoms, and which is 0.54 eV lower in r²SCAN+rVV10. So any barriers are those of a metastable adatom. In r²SCAN+rVV10 that structure is the exchange's end."]}, "run_times": ["r²SCAN+rVV10 relaxation of a bulk metal in the DFT code (1 atoms): 8 s on 8 vCPUs (AMD EPYC).", "r²SCAN+rVV10 relaxation of a clean slab (80 atoms): 582 s on 16 vCPUs (AMD EPYC).", "search for sites and paths on the learned potential PET-MAD-S v1.6.0 (81 atoms): 496 s on 8 vCPUs (AMD EPYC).", "r²SCAN+rVV10 single points that steer the search in the DFT code, 14 runs (81 atoms): 121 to 818 s each on 16 vCPUs (AMD EPYC, AMD EPYC 9755, Intel Xeon, Intel Xeon Platinum 8175M).", "search for sites and paths on the learned potential PET-OMat-S v1.0.0, corrected to the DFT points so far, 5 runs (81 atoms): 147 to 509 s each on 8 vCPUs (AMD EPYC).", "r²SCAN+rVV10 points that settle a minimum, and its search for lower states, in the DFT code, 5 runs (81 atoms): 496 to 996 s each on 16 vCPUs (AMD EPYC).", "r²SCAN+rVV10 points that settle a saddle, and its search for lower states, in the DFT code, 4 runs (81 atoms): 923 to 1,537 s each on 16 vCPUs (AMD EPYC, Intel Xeon).", "r²SCAN+rVV10 single point of a clean slab, with the search for lower states, in the DFT code (80 atoms): 479 s on 16 vCPUs (AMD EPYC).", "r²SCAN+rVV10 states of a free atom in the DFT code (1 atoms): 31 s on 8 vCPUs (AMD EPYC).", "r²SCAN+rVV10 single points for the adatom's vibrations in the DFT code, 6 runs (81 atoms): 1,167 to 1,712 s each on 16 vCPUs (AMD EPYC 9755, Intel Xeon Platinum 8488C).", "PBEsol relaxation of a bulk metal in the DFT code (1 atoms): 8 s on 8 vCPUs (AMD EPYC).", "PBEsol relaxation of a clean slab, 2 runs (80 atoms): 45 to 281 s each on 16 vCPUs (AMD EPYC).", "PBEsol single point of a clean slab, with the search for lower states, in the DFT code (80 atoms): 314 s on 16 vCPUs (AMD EPYC).", "PBEsol states of a free atom in the DFT code (1 atoms): 13 s on 8 vCPUs (AMD EPYC).", "PBEsol points that settle a minimum, and its search for lower states, in the DFT code, 3 runs (81 atoms): 572 to 1,345 s each on 16 vCPUs (AMD EPYC, Intel Xeon).", "PBEsol points that settle a saddle, and its search for lower states, in the DFT code, 4 runs (81 atoms): 686 to 1,376 s each on 16 vCPUs (AMD EPYC, Intel Xeon).", "RPBE relaxation of a bulk metal in the DFT code (1 atoms): 8 s on 8 vCPUs (AMD EPYC).", "RPBE relaxation of a clean slab, 2 runs (80 atoms): 29 to 292 s each on 16 vCPUs (AMD EPYC).", "RPBE single point of a clean slab, with the search for lower states, in the DFT code (80 atoms): 360 s on 16 vCPUs (AMD EPYC).", "RPBE states of a free atom in the DFT code (1 atoms): 13 s on 8 vCPUs (AMD EPYC).", "RPBE points that settle a minimum, and its search for lower states, in the DFT code, 3 runs (81 atoms): 569 to 1,255 s each on 16 vCPUs (Intel Xeon).", "RPBE points that settle a saddle, and its search for lower states, in the DFT code, 4 runs (81 atoms): 390 to 822 s each on 16 vCPUs (AMD EPYC, Intel Xeon)."]}